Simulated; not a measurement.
{"formula": "BaAu2Al", "space_group": "P6_3/mmc", "property": "plasma frequency and Fermi velocity", "method": {"name": "r²SCAN", "program": "The DFT code and BoltzTraP2 26.3.1", "known_error": "In our tests on 28 metals, its plasma frequencies missed the measured ones by 13% in the median and were mostly too high, most of all in the magnets Fe and FeSn, at 1.7 and 2.6 times the measured."}, "notes": ["BoltzTraP2 interpolated the bands from 108 irreducible k-points. The sums over the Fermi surface are at 300 K, without spin–orbit coupling. The plasma frequency is Drude's, unscreened. All electrons are taken to have one mean free path λ, which isn't calculated. Correlations that make electrons heavier are left out."], "caution": "The crystal's structure or ground state is in some doubt; see the notes after the results.", "values": {"plasma_frequency_eV": 5.19, "rms_fermi_velocity_1e5_m_per_s": 8.18, "resistivity_times_mean_free_path_1e-16_ohm_m2": 15.9, "lowest_plasma_frequency_eV": 2.26, "highest_plasma_frequency_eV": 6.15, "resistivity_times_mean_free_path_along_best_axis_1e-16_ohm_m2": 11.7, "resistivity_times_mean_free_path_along_worst_axis_1e-16_ohm_m2": 59.1}, "structure": {"cell": {"a": 4.525, "c": 11.619}, "sites": [["Ba", "2c", "1/3", "2/3", 0.25], ["Au", "4f", "1/3", "2/3", 0.549], ["Al", "2a", 0, 0, 0]], "relaxed_in": "r²SCAN", "starting_structure": "a calculated one from the Alexandria database"}, "ground_state": {"method": "r²SCAN", "program": "dft", "energy_above_hull_meV_per_atom": 62, "magnetic_order": "none"}, "notes_on_the_results": {"notes": ["The plasma frequency is 6.15 eV in the ab plane and 2.26 along c, with a root mean square of 5.19. On their own k-mesh, these sums have 0.40 states per eV and atom at the Fermi level.", "The resistivity times λ is 11.7 × 10⁻¹⁶ Ω m² in the ab plane and 59.1 along c, with a harmonic mean of 15.9.", "The remaining notes are on the crystal's structure and ground state.", "Another structure of this formula, one built by analogy with a form of BaAu₂Cd, in space group Pnma, lies 59 meV per atom below the crystal."]}, "run_times": {"this_property": ["r²SCAN single point with band energies, 2 runs (8 atoms, 324 k-points): 27 s (bands at 42 k-points) and 40 s (bands at 108 k-points) on 4 vCPUs (Intel Xeon).", "r²SCAN single point with band energies (8 atoms, 324 k-points, bands at 320 k-points): 11 s on 16 vCPUs (Intel Xeon).", "BoltzTraP2, band interpolation and Boltzmann transport, 2 runs (8 atoms, 6 bands): 14 s (42 irreducible k-points) and 14 s (108 irreducible k-points) on 4 vCPUs (AMD EPYC).", "Together these used 9.3 vCPU-minutes."]}}